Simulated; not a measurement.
{"formula": "Co2Ir", "space_group": "P6/mmm", "property": "Bader charges", "method": {"name": "r²SCAN, with Bader's analysis of the density", "program": "our DFT code", "known_error": "In our tests on over 100 crystals, our DFT code's and VASP's mean charges of an element differed by 0.01 e in the median, and by about 0.3 e at most, in perchlorates, where our DFT code's match a calculation with all the electrons."}, "notes": ["A Bader charge is not an oxidation state: in a salt it's usually smaller, and in an alloy it also counts how the atoms share the space.", "Our own script averages the atoms' charges, and gives any maximum of the density on a bond between two like atoms of a non-metal or metalloid to those atoms.", "Electrons between the atoms, as in an electride, count as an atom's unless the density has a maximum there.", "The values leave out spin–orbit coupling.", "The remaining notes are on the crystal's structure and ground state.", "r²SCAN puts the magnetic metals Cr, Fe and Co too low in energy beside many of their compounds, so one that has been made can seem unstable, most of all where that element is among its competing phases.", "The magnetic orders were compared without spin–orbit coupling, which is strong on Ir, and can change which is lowest.", "r²SCAN can give a metal moments that are too large, or that the real one lacks, and can choose the wrong order."], "caution": "The crystal's structure or ground state is in some doubt; see the notes after the results.", "values": {"mean_charges_e": {"Co": 0.34, "Ir": -0.68}, "mean_basin_volumes_Å3": {"Co": 10.0, "Ir": 16.7}}, "structure": {"cell": {"a": 4.048, "c": 2.585}, "sites": [["Co", "2c", "1/3", "2/3", 0], ["Ir", "1b", 0, 0, 0.5]], "relaxed_in": "r²SCAN", "starting_structure": "a calculated one from the Alexandria database"}, "ground_state": {"method": "r²SCAN", "program": "our DFT code", "energy_above_hull_meV_per_atom": 44, "magnetic_order": "ferromagnetic"}, "notes_on_the_results": {"notes": ["The remaining notes are on the crystal's structure and ground state.", "Another structure of this formula, one from Alexandria in space group Cm, lies 22 meV per atom below the crystal.", "Spin–orbit coupling takes the ground state's density of states at the Fermi level from 0.61 to 0.74 per eV per atom."]}, "run_times": {"this_property": ["Our DFT code, r²SCAN single point with Bader charges (3 atoms, 6,656 k-points, spin-polarised): 69 s on 4 vCPUs (Intel Xeon)."]}}